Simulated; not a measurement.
{"formula": "RbBeF3", "space_group": "P2_12_12_1", "property": "orbital make-up of the electronic states", "method": {"name": "r²SCAN, with Löwdin's projections of the states", "program": "our DFT code", "known_error": "In our tests on 61 crystals, our DFT code and VASP agreed within 0.05 eV on a centre and 1 point on a share nine times in ten, but another choice of orbitals often changes a share by 10 to 60% of itself, and typically moves a centre by 0.1 eV, or by 0.3 for an early metal's d and 0.7 for a metal's p."}, "notes": ["Our DFT code projects the states on free atoms' orbitals, made orthogonal by Löwdin's method, and our own script averages over energy, so counts and shares are approximate.", "A shell's centre is the mean energy of the middle 80% of its filled states, over all its element's atoms, and its marks are the means around their 10% and 90% points. Its count includes its share of the bonds, so a formally empty shell has one too.", "What a shell has below the lowest energy that is counted, as in the 2s bands of N, O and F, is left out, so its count can be short.", "Energies are from the valence-band top, and states are counted down to −12 eV, or −17 for Rb 4p. A shell may have gaps between its marks, so its centre is a mean and needn't be a level. Weight in a distant band can pull a mark far out, and the centre too.", "The shares of the highest filled and the lowest empty state are means over any states that are degenerate with them. Those within 0.3 eV can differ, since a flatter band nearby can outweigh that state.", "These states are calculated without spin–orbit coupling, which would split Rb 4p.", "The remaining notes are on the crystal's structure and ground state.", "The gap of a halide in r²SCAN is typically 25 to 35% too narrow, by our tests."], "caution": "Some of these results are doubtful; see the notes after them.", "values": {"filled_shells": {"Rb 4p": {"electrons_per_atom": 6.0, "centre_eV": -6.4, "lower_mark_eV": -6.5, "upper_mark_eV": -6.1}, "F 2p": {"electrons_per_atom": 5.7, "centre_eV": -1.3, "lower_mark_eV": -3.5, "upper_mark_eV": -0.2}}, "shares_within_0.3_eV_of_the_valence_band_top_percent": {"F 2p": 98, "the rest": 2}, "shares_within_0.3_eV_of_the_conduction_band_bottom_percent": {"F 2p": 1, "the rest": 99}, "shares_of_the_highest_filled_state_percent": {"F 2p": 99, "the rest": 1}, "shares_of_the_lowest_empty_state_percent": {"the rest": 100}}, "structure": {"cell": {"a": 4.612, "b": 5.71, "c": 12.288}, "sites": [["Rb", "4a", 0.2285, 0.1934, 0.3577], ["Be", "4a", 0.1679, 0.7869, 0.57], ["F", "4a", 0.1705, 0.2761, 0.9593], ["F", "4a", 0.2312, 0.6016, 0.6546], ["F", "4a", 0.237, 0.0366, 0.6018]], "relaxed_in": "r²SCAN", "starting_structure": "a calculated one from the Materials Cloud three-dimensional crystals database, as copied in the data set Massive Atomic Diversity"}, "ground_state": {"method": "r²SCAN", "program": "our DFT code", "energy_above_hull_meV_per_atom": 0, "magnetic_order": "none"}, "notes_on_the_results": {"notes": ["The highest energy at which Rb 4p holds most of the states is −6.25 eV, and the next band begins 1.60 eV above that.", "The rest of the states lies in shells that aren't named, such as most elements' outer s, or in no orbital, as between the atoms. At the conduction-band bottom it is so large that the named shells are a poor description. Most metals' empty p shells aren't projected on, so their neighbours' counts and shares take in part of that weight."]}, "run_times": {"this_property": ["Our DFT code, r²SCAN single point with density of states (20 atoms, 90 k-points, 600-point k-mesh for the density of states): 40 s on 16 vCPUs (AMD EPYC)."]}}